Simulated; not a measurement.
{"formula": "TaCoRhPd", "space_group": "Pmmm", "property": "magnetic moments under pressure", "method": {"name": "r²SCAN, from cells of slightly less and more volume with the shape and atoms relaxed, at 0 K", "program": "dft", "known_error": "In our tests of r²SCAN on three strongly magnetic metals, the net moment's fall with pressure was within 12% of the measured one in two of them, but three times too small in YFe₂, and in 29 crystals whose d ln m/d ln V was 1 or more, another meta-GGA found no magnetic order in half, and typically differed by a factor of two in the rest."}, "notes": ["The values leave out spin–orbit coupling.", "The remaining notes are on the crystal's structure and ground state.", "r²SCAN puts the magnetic metals Cr, Fe and Co too low in energy beside many of their compounds, so one that has been made can seem unstable, most of all where that element is among its competing phases.", "r²SCAN can give a metal moments that are too large, or that the real one lacks, and can choose the wrong order."], "structure": {"cell": {"a": 3.743, "b": 3.822, "c": 3.918}, "sites": [["Ta", "1a", 0, 0, 0], ["Co", "1d", 0.5, 0, 0.5], ["Rh", "1f", 0.5, 0.5, 0], ["Pd", "1g", 0, 0.5, 0.5]], "relaxed_in": "r²SCAN", "starting_structure": "a calculated one from the Alexandria database"}, "values": {"log_moment_slope_with_log_volume": 2.04, "hydrostatic_bulk_modulus_GPa": 235}, "ground_state": {"method": "r²SCAN", "program": "dft", "energy_above_hull_meV_per_atom": 50, "magnetic_order": "antiferromagnetic"}, "notes_on_the_results": {"notes": ["With 2% less and more volume (steps of 0.02 in ln V), and the shape and atoms relaxed, in the same magnetic order, the pressure changes by +4.93 and −4.48 GPa, which is a bulk modulus of 235 GPa. Each 1% of volume changes a by 0.33%, b by 0.28% and c by 0.39%.", "The integral of the spin density's size, which is 0.46 μB per atom, changes by −4.17% when squeezed and by +4.00% when stretched, so d ln m/d ln V is 2.04."]}, "run_times": {"this_property": ["r²SCAN relaxation in a fixed cell, 6 runs (8 atoms, 800 k-points, spin-polarised, 1 step): 22 to 35 s each on 16 vCPUs (Intel Xeon), summing to 2.8 min."]}}